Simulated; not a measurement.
{"fragment": "Hf(N(CH3)2)3(NH)", "formula": "HfC6H19N4", "face": "HfN(100)", "about": "Part of a network of reactions for the thermal atomic layer deposition of HfN on itself. The slab was cut from the crystal at rev-vdW-DF2's lattice (a = 4.529 Å), and is 6.9 Å thick, with its lowest 50% of atoms held and Hf and N outermost. In rev-vdW-DF2 it had the lowest surface energy of 6 endings with the film's own formula, of 6 low-index faces that aren't polar, each in its smallest cell. In rev-vdW-DF2's tests of this slab with Cl, CO and an adatom, a finer k-mesh than the energies' moved an energy of adsorption by up to 0.02 eV (1.1%), a wider cell (where the site was the same) by 0.01 eV (0.6%), and more held layers by 0.07 eV (3.0%), where the percentages are of those energies' mean size. Its low work function can bring the program's warning of density in the vacuum, but 7.5 Å more vacuum moved the energies of NH₃, NH₂ and Br by at most 0.001 eV (0.1% of their binding). Vibrations are taken on a rigid slab, so by the reduced mass the stretch of a bond to one of its N, other than H's, can be a quarter or more too low.", "method": "Plane-wave PAW DFT. rev-vdW-DF2 made the structures and vibrations, from starts that learned potentials proposed, and r²SCAN+rVV10, optB88-vdW and RPBE are single points on those structures. optB88-vdW is close kin to rev-vdW-DF2, so their agreement shows little, and RPBE has no dispersion, so it binds large fragments too weakly. A star marks what is adsorbed. Each fragment is alone in its cell on a clean face, where a film that grows is crowded and rough. Energies are electronic, with no zero-point energy unless they say so. The slab is Hf60N60, with its lowest 60 atoms held, in a cell of 1.54 nm² by 27.5 Å, with a dipole correction. Its k-mesh is 2×2 shifted for structures and 3×3 shifted for energies, which are extrapolated from a Gaussian smearing of 0.2 eV. Each energy had a search for lower electronic states. rev-vdW-DF2's also tested for a magnet, and the other methods have spin only where it found one. Free molecules and solids were relaxed in rev-vdW-DF2 too, in cells and meshes of their own, and each method has one cutoff for them and the slab. Atoms count as bonded within 1.22 times the sum of their covalent radii plus 0.1 Å, and hollows of different stacking aren't told apart. Wavenumbers are with the slab held still, so by the reduced mass the stretch of a bond to one of its atoms is too low, by up to about half where that atom is much the lighter.", "search": "The learned potential PET-MAD relaxed 112 starts, which were made by docking it at random sites. It then tried 96 changes to the lowest. Another learned potential relaxed 144 more starts. DFT relaxed 4 of the proposed structures.", "known_errors": ["Against 9 binding energies of H, O and small molecules on Ru, Rh and Ir, derived from measurements, the mean absolute error was 0.33 eV (29% of the mean size) in rev-vdW-DF2, 0.49 (43%) in r²SCAN+rVV10, 0.33 (29%) in optB88-vdW and 0.29 (25%) in RPBE. In rev-vdW-DF2, all of them were too strong. RPBE's error is mostly that of NH₃ and two alkanes, which it binds too weakly or not at all. In rev-vdW-DF2, 7 differences between them of over 0.2 eV (0.61 on average) were 25% off, and 100% had the right sign. So rev-vdW-DF2 missed our pass mark (0.2 eV and 25%, with differences under 50% off and 85% right in sign). Trends between faces are barely tested. No measured case had a halogen, a precursor or a large ligand, or was on Mo or a compound.", "In all 26 whole reactions that were checked against tabulated enthalpies (of metal halides, carbonyls and RuO₄), all four methods put the way from the gaseous precursor to the film too far uphill, by a mean 1.6 to 1.9 eV a molecule (47% to 57% of the mean size). Their spread doesn't show this error, and how it's shared among the steps is unknown.", "A random 75 early fragments were searched again, about three times as hard and from another seed. In rev-vdW-DF2 that found a state over 0.1 eV lower (3% of a mean formation energy) in 6 of them, by at most 0.8 eV. The larger ones among them had had about 50 to 65 starts on PET-MAD, where later ones have 112."], "first_starts_that_became_something_else_on_PET-MAD": {"Hf(N(CH3)2)2(NH)* + N(CH3)2*": 1, "Hf(N(CH3)2)3* + NH*": 1}, "formation_energy_eV": {"reaction": "Hf(solid) + 6 CH4(g) + 4 NH3(g) → Hf(N(CH3)2)3(NH)* + 8.5 H2(g)", "rev-vdW-DF2": -0.24, "r²SCAN+rVV10": -0.34, "optB88-vdW": -0.91, "RPBE": 3.54, "range": "4.45 eV, 354% of their mean size (0.67 eV without RPBE)", "signs": "differ, but only by RPBE's"}, "in_rev-vdW-DF2": {"bonded": "Hf to 4 Hf and 1 N; N to 1 Hf (×3)", "bonds_to_the_slab_Å": {"Hf1–N(s)": [2.31], "Hf1–Hf(s)": [3.19, 3.31, 3.31, 3.4], "N6–Hf(s)": [2.26], "N15–Hf(s)": [2.26], "N29–Hf(s)": [2.09]}, "own_bonds_Å": {"Hf1–N6": 2.33, "C2–N6": 1.47, "N6–C7": 1.47, "Hf1–N15": 2.33, "C11–N15": 1.47, "N15–C16": 1.47, "Hf1–N24": 2.08, "C20–N24": 1.45, "N24–C25": 1.45, "Hf1–N29": 2.01}, "bader_charge_e": -1.02, "bader_charges_e": {"Hf1": 2.11, "C2": 0.3, "N6": -1.21, "C7": 0.31, "C11": 0.31, "N15": -1.21, "C16": 0.3, "C20": 0.35, "N24": -1.17, "C25": 0.35, "N29": -1.43}, "work_function_eV": {"clean": 2.87, "with_it": 2.9}, "d_band_centre_of_the_bonded_atoms_when_clean_eV": 1.44, "largest_move_of_a_slab_atom_Å": 0.25, "wavenumbers_cm-1": "33 44 66 77 86 89 100 105 128 164 167 173 176 211 232 238 246 249 254 256 266 280 282 301 309 316 387 403 425 481 483 495 501 586 625 901 906 942 1027 1027 1050 1062 1063 1063 1096 1098 1108 1110 1117 1143 1197 1198 1232 1361 1362 1388 1388 1390 1407 1411 1413 1415 1422 1427 1428 1431 1432 1444 1445 1446 1461 2734 2737 2783 2784 2823 2830 2844 2855 2876 2879 2897 2898 2947 2958 2981 2981 3013 3015 3421", "poses_and_their_eV_above_it_on_the_structures_mesh": [["Hf to 4 Hf and 1 N; N to 1 Hf (×3)", 0.0], ["Hf to 4 Hf and 1 N; N to 1 Hf (×4)", 0.38], ["Hf to 4 Hf and 1 N; N to 1 Hf (×3)", 0.51]], "structure_Å": "Hf1 0.00 0.00 2.38; C2 0.63 3.12 2.88; H3 1.22 4.05 2.67; H4 0.57 3.02 3.98; H5 -0.39 3.25 2.49; N6 1.26 1.95 2.26; C7 2.59 1.80 2.87; H8 3.26 2.65 2.59; H9 3.07 0.86 2.54; H10 2.52 1.79 3.98; C11 -0.36 -3.13 2.87; H12 0.69 -3.11 2.54; H13 -0.39 -3.07 3.98; H14 -0.79 -4.13 2.59; N15 -1.12 -2.03 2.26; C16 -2.46 -2.02 2.88; H17 -2.40 -1.93 3.98; H18 -3.05 -1.18 2.49; H19 -3.00 -2.98 2.67; C20 1.80 -1.08 4.75; H21 1.56 -1.97 5.37; H22 2.38 -1.43 3.88; H23 2.47 -0.44 5.37; N24 0.62 -0.37 4.33; C25 -0.16 0.10 5.46; H26 0.42 0.79 6.11; H27 -1.06 0.64 5.13; H28 -0.50 -0.74 6.11; N29 -1.72 1.03 2.19; H30 -2.30 1.38 2.96; Hf(s) -1.93 1.16 0.11; Hf(s) -1.13 -2.01 0.00; Hf(s) 2.03 -1.22 -0.06; Hf(s) 1.24 1.94 0.00; N(s) 0.03 -0.02 0.07"}, "run_times": ["a search for a fragment's poses with the learned potential PET-MAD (150 atoms): 1,270 s on 16 vCPUs (Intel Xeon).", "relaxations with a learned potential, and not DFT (150 atoms): 30 s on one shared H100.", "rev-vdW-DF2 relaxation of a slab, 5 runs (120 to 150 atoms): 125 to 1,564 s each on 16 vCPUs (AMD EPYC).", "a run of the DFT code that needed more memory, 2 runs (120 to 150 atoms): 345 to 416 s each on 16 vCPUs (AMD EPYC, Intel Xeon).", "rev-vdW-DF2 single point on a slab, with a search for lower electronic states, 2 runs (120 to 150 atoms): 889 to 1,102 s each on 32 vCPUs (Intel Xeon).", "r²SCAN+rVV10 single point on a slab, with a search for lower electronic states, 2 runs (120 to 150 atoms): 994 to 1,148 s each on 16 vCPUs (Intel Xeon).", "optB88-vdW single point on a slab, with a search for lower electronic states, 2 runs (120 to 150 atoms): 195 to 323 s each on 16 vCPUs (AMD EPYC, Intel Xeon).", "RPBE single point on a slab, with a search for lower electronic states, 2 runs (120 to 150 atoms): 226 to 337 s each on 16 vCPUs (Intel Xeon).", "rev-vdW-DF2 single point on a slab, with a search for lower electronic states (120 atoms): 122 s on 16 vCPUs (AMD EPYC).", "rev-vdW-DF2 force constants of an adsorbate by finite differences in the DFT code, 5 runs (150 atoms): 2,054 to 5,897 s each on 16 vCPUs (AMD EPYC, Intel Xeon)."]}